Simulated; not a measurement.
{"formula": "Sb2Te2S", "space_group": "R-3m", "property": "point defect", "of": {"defect": "N on Te's site"}, "method": {"name": "r²SCAN+rVV10 supercell at one k-point, searched from several starting structures in PBEsol, corrected for its size, and set against HSE06's band edges", "program": "VASP 6.6.1, with our DFT code for the band edges and the permittivity, and pydefect 0.10.1 for the correction", "known_error": "Twenty-four acceptors' levels were 0.26 eV from measured ones on average, and mostly too deep; formation energies were 0.5 eV off for Schottky and Frenkel pairs, nearly all in halides, and a like calculation of neutral oxygen vacancies was 0.8 eV off."}, "notes": ["Charges from +1 to −1 were calculated, in a supercell of 50 atoms whose images lie 11.0 Å apart. There, at one mean-value k-point, away from Γ, VASP relaxed eight defect structures with PBEsol, and then, with r²SCAN+rVV10, the best at each charge that the defect held. A relaxation stops, often at its first step in the second functional, once it is predicted to gain under 4 meV more in the first or 8 meV in the second, and that gain is counted. One that runs out of steps may have up to 50 meV left. The size correction (after Kumagai and Oba) uses a static permittivity of 17 to 156 by axis, from our DFT code's perturbation theory with r²SCAN. That functional gives this crystal a direct gap of only 0.30 eV, so the permittivity is a rough one, from a coarse k-mesh that avoids the points of high symmetry.", "N₂ is taken as no richer than at 1000 K and 1 bar, and all else is at 0 K.", "Only the nearest neighbours are listed, so longer bonds may be left out.", "The remaining notes are on the crystal's structure and ground state.", "Without spin–orbit coupling, a narrow gap in r²SCAN+rVV10 of a compound of Sb, Te, Hg or Tl can be too wide as well as too narrow.", "With spin–orbit coupling a gap in r²SCAN+rVV10 is usually too narrow, so it needn't be nearer the real one than the gap without."], "caution": "Some of these results are doubtful; see the notes after them.", "structure": {"cell": {"a": 4.156, "c": 30.055}, "sites": [["Sb", "6c", 0, 0, 0.3887], ["Te", "6c", 0, 0, 0.2199], ["S", "3a", 0, 0, 0]], "relaxed_in": "r²SCAN+rVV10", "starting_structure": "a calculated one from the Alexandria database"}, "values": {"host_band_gap_eV": 0.46, "stable_charges": [0, -1], "transition_levels": [{"charges": "0/-1", "above_valence_band_eV": 0.0, "below_conduction_band_eV": 0.46, "kind": "shallow acceptor"}], "formation_energy_with_fermi_level_at_valence_band_top_eV": {"0": 2.76, "-1": 2.76}, "formation_energy_with_fermi_level_in_mid_gap_eV": 2.53, "growth_for_these_energies": {"favours_the_defect": "most", "chemical_potentials_from_elements_at_0_K_eV": {"N": -1.03, "Te": -0.2}, "in_equilibrium_with": ["N₂ gas at 1000 K and 1 bar", "solid Sb₂S₃ from the Materials Project", "solid Sb₈Te₉"]}}, "ground_state": {"method": "r²SCAN+rVV10", "program": "our DFT code", "energy_above_hull_meV_per_atom": 2, "magnetic_order": "none"}, "notes_on_the_results": {"notes": ["Aligned by the mean electrostatic potential, HSE06's valence-band top lies 0.14 eV below r²SCAN+rVV10's, and its conduction-band bottom 0.07 eV above r²SCAN+rVV10's, whose gap is 0.25 eV with the supercell's settings. Spin–orbit coupling is left out, and may narrow that gap by up to a few tenths of an eV. Unless it is said below, a deep level stays put while those edges move, so its depth changes by that edge's shift.", "The level (0/−1) is shallow: no deeper state of its hole was found by a search that began in PBEsol, and a hydrogen-like model with a calculated band mass of 0.17 free-electron masses binds it by under 0.01 eV.", "At a charge of −1, it has 3 Sb at 2.13 Å, where Te had 3 Sb at 2.97 Å, and lies 1.1 Å off the site.", "These energies put the crystal 2 meV per atom above its competing phases of other formulas, which is within the functional's error, so it is taken as level with them, which narrows the chemical potentials' range or fixes them.", "With the Fermi level at the valence-band top, the formation energy is 4.01 eV at a charge of +1. By these runs that charge is never stable, and in a larger cell the defect may not keep it."]}, "run_times": {"this_property": ["Our DFT code, r²SCAN single point, 2 runs (5 atoms): 6 s (100 k-points) and 8 s (338 k-points) on 4 vCPUs (AMD EPYC).", "Our DFT code, r²SCAN single point with band energies, 4 runs (5 atoms): from 4 s (121 k-points, bands at 4 k-points) to 7 s (169 k-points, bands at 88 k-points) on 4 vCPUs (AMD EPYC), summing to 23 s.", "Our DFT code, HSE06 single point with band energies (5 atoms, 100 k-points, bands at 4 k-points): 38 s on 16 vCPUs (AMD EPYC).", "Our DFT code, r²SCAN DFPT permittivity and Born charges with their ground state (5 atoms, 64 k-points): 3.6 min on 4 vCPUs (AMD EPYC).", "Our DFT code, r²SCAN DFPT Γ-point phonons with their ground state (5 atoms, 64 k-points): 7.0 min on 4 vCPUs (AMD EPYC).", "pydefect, finite-size charge corrections, 7 runs: 2 to 3 s each on 4 vCPUs, summing to 17 s.", "Its runs, timed or not, include those on the perfect crystal, and any on an element, but not those behind its hull of competing phases."]}}